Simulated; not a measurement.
{"formula": "Zr2Ir", "space_group": "I4/mcm", "property": "Raman spectrum", "method": {"name": "harmonic modes at Γ, from force constants by perturbation theory in r²SCAN", "program": "The DFT code, with our own scripts for the modes and their symmetries", "known_error": "In our tests on 8 metals, half of 23 measured Raman lines were met within 2.1%, but three were 13 to 15% off."}, "notes": ["The lines' areas aren't calculated.", "The k-points can move a metal's low modes far: in our tests a denser mesh raised one by half in one metal, and made a large imaginary one real in another.", "Wavevectors q are in the reciprocal axes of the conventional cell.", "The values leave out spin–orbit coupling.", "The remaining notes are on the crystal's structure and ground state.", "A real form can lie above another if it is made at high pressure or temperature. DFT can also misrank two forms, as r²SCAN puts rutile above anatase, and hcp Co above bcc."], "caution": "Some of these results are doubtful; see the notes after them.", "structure": {"cell": {"a": 6.502, "c": 5.779}, "sites": [["Zr", "8h", 0.1735, 0.6735, 0], ["Ir", "4a", 0, 0, 0.25]], "relaxed_in": "r²SCAN", "starting_structure": "a calculated one from the Materials Project"}, "values": {"lines_allowed_by_symmetry": 5, "strongest_line_cm-1": null, "strongest_line_percent_of_area": null, "strongest_line_efficiency_1e-9_per_cm_per_sr": null, "total_efficiency_1e-9_per_cm_per_sr": null, "lines": [{"frequency_cm-1": 84, "symmetry": "Eg", "kinetic_energy_and_motion": "Ir 98%"}, {"frequency_cm-1": 131, "symmetry": "B1g", "kinetic_energy_and_motion": "Zr 100%"}, {"frequency_cm-1": 144, "symmetry": "B2g", "kinetic_energy_and_motion": "Zr 100%"}, {"frequency_cm-1": 154, "symmetry": "A1g", "kinetic_energy_and_motion": "Zr 100%"}, {"frequency_cm-1": 185, "symmetry": "Eg", "kinetic_energy_and_motion": "Zr 98%"}], "optical_modes_by_where_symmetry_allows_them": {"Raman": "A1g + B1g + B2g + 2Eg", "infrared": "A2u + 2Eu", "neither Raman nor infrared": "2A2g + B1u"}}, "ground_state": {"method": "r²SCAN", "program": "dft", "energy_above_hull_meV_per_atom": 33, "magnetic_order": "none"}, "notes_on_the_results": {"notes": ["In r²SCAN the crystal has no gap, so any laser would be in resonance.", "Its harmonic spectrum, by frozen waves, has a mode of 52i cm⁻¹ at q = (1/2, 1/2, 0), so the crystal may distort at 0 K, and all of this is for the undistorted structure.", "The remaining notes are on the crystal's structure and ground state.", "The crystal lies 33 meV per atom above another structure of this formula, one from Alexandria in space group Pnma."]}, "run_times": {"this_property": ["r²SCAN DFPT Γ-point phonons with their ground state (6 atoms, 9×9×9 k-mesh): 2.9 min on 16 vCPUs (AMD EPYC)."]}}